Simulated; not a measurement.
{"formula": "La2ZnGe", "space_group": "P2_1/m", "property": "magnetic moments under pressure", "method": {"name": "r²SCAN, from cells of slightly less and more volume with the shape and atoms relaxed, at 0 K", "program": "dft", "known_error": "In our tests of r²SCAN on three strongly magnetic metals, the net moment's fall with pressure was within 12% of the measured one in two of them, but three times too small in YFe₂, and in 29 crystals whose d ln m/d ln V was 1 or more, another meta-GGA found no magnetic order in half, and typically differed by a factor of two in the rest."}, "caution": "Some of these results are doubtful; see the notes after them.", "structure": {"cell": {"a": 6.186, "b": 4.231, "c": 8.858, "beta": 109.31}, "sites": [["La", "2e", 0.2059, 0.25, 0.4188], ["La", "2e", 0.7167, 0.25, 0.9381], ["Zn", "2e", 0.165, 0.25, 0.7767], ["Ge", "2e", 0.6375, 0.25, 0.2936]], "relaxed_in": "r²SCAN", "starting_structure": "a calculated one from the Alexandria database"}, "values": {"log_moment_slope_with_log_volume": null, "hydrostatic_bulk_modulus_GPa": 54.4}, "ground_state": {"method": "r²SCAN", "program": "dft", "energy_above_hull_meV_per_atom": 52, "magnetic_order": "ferromagnetic", "kind_of_order_is_decided_in_this_method": false}, "notes_on_the_results": {"notes": ["With 2% less and more volume (steps of 0.02 in ln V), and the shape and atoms relaxed, in the same magnetic order, the pressure changes by +1.13 and −1.05 GPa, which is a bulk modulus of 54.4 GPa. Each 1% of volume changes a by 0.34%, b by 0.33% and c by 0.35%, and the angles too.", "The integral of the spin density's size, which is 0.21 μB per atom, changes by −2.01% when squeezed and by +1.14% when stretched. Those make no single slope, as where the spin state changes. The squeezed side alone gives a d ln m/d ln V of 1.00 and the stretched side 0.57, and neither counts as a result.", "The remaining notes are on the crystal's structure and ground state.", "The magnetic order is undecided, since a rougher run with opposed spins, which are slight within the atomic spheres, ended near or below parallel spins and wasn't followed up. DFT often gives a metal weak moments that the real one lacks, so this one's may not be real."]}, "run_times": {"this_property": ["r²SCAN relaxation in a fixed cell, 7 runs (8 atoms, 420 k-points, spin-polarised): from 36 s (2 steps) to 1.9 min (4 steps) on 16 vCPUs, summing to 8.7 min."]}}